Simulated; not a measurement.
{"formula": "VMoO5", "space_group": "P4/n", "property": "Bader charges", "method": {"name": "r²SCAN+U+rVV10 (U = 1 eV on V and 2.7 eV on Mo), with Bader's analysis of the density", "program": "our DFT code", "known_error": "In our tests on over 100 crystals, our DFT code's and VASP's mean charges of an element differed by 0.01 e in the median, and by about 0.3 e at most, in perchlorates, where our DFT code's match a calculation with all the electrons."}, "notes": ["Sites are numbered by element in the order of the structure's list, and are given only where an element's atoms differ by 0.05 e or more.", "A Bader charge is not an oxidation state: in a salt it's usually smaller, and in an alloy it also counts how the atoms share the space.", "Our own script averages the atoms' charges, and gives any maximum of the density on a bond between two like atoms of a non-metal or metalloid to those atoms.", "The remaining notes are on the crystal's structure and ground state.", "r²SCAN+U+rVV10 can choose the wrong magnetic order, or give one to a crystal that really has none.", "A U can give moments to a compound with one d electron that really has none, as it does the metal SrVO₃, and VO₂, whose ions really pair."], "structure": {"origin_choice": 2, "cell": {"a": 6.553, "c": 4.127}, "sites": [["V", "2c", 0.25, 0.25, 0.3434], ["Mo", "2a", 0.25, 0.75, 0], ["O", "2c", 0.25, 0.25, 0.7326], ["O", "8g", 0.0367, 0.6911, 0.7563]], "relaxed_in": "r²SCAN+U+rVV10 (U = 1 eV on V and 2.7 eV on Mo)", "starting_structure": "a measured one from the Crystallography Open Database"}, "values": {"mean_charges_e": {"V": 2.19, "Mo": 2.82, "O": -1.0}, "charges_of_unlike_sites_e": {"O1": -0.89, "O2": -1.03}, "mean_basin_volumes_Å3": {"V": 7.4, "Mo": 10.6, "O": 14.1}}, "ground_state": {"method": "r²SCAN+U+rVV10", "program": "our DFT code", "energy_above_hull_meV_per_atom": 5, "magnetic_order": "antiferromagnetic"}, "notes_on_the_results": {"notes": ["The remaining notes are on the crystal's structure and ground state.", "An estimate puts this formula's other structure higher. It rests on a stored DFT result in our DFT code's r²SCAN+U, shifted by a fit to the scale of our DFT code's r²SCAN+U+rVV10. Only the shift depends on a structure that a learned potential relaxed."]}, "run_times": {"this_property": ["Our DFT code, r²SCAN+U+rVV10 single point with Bader charges (14 atoms, 192 k-points, spin-polarised): 21 s on 16 vCPUs (AMD EPYC)."]}}